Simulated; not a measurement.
{"series": "Crystals of W with 3 ligands bound by 1 Cl, 1 ligand bound by 1 N, 1 ligand bound by 2 N", "what_changes": "the ligands, or the crystal's form", "about": "These values are gathered from the members' own records, and the series may have further members that aren't given here. A pair of members is compared in the methods that have both. The methods disagree on it if two put it in opposite orders, each by more than any stated margin, and it's otherwise too close to tell if one is within that margin. Signs are counted likewise. A percentage is null where the mean size is within the margin. Agreement between methods doesn't show that they're right.", "quantities": [{"quantity": "the static energy of sublimation, in kJ/mol", "methods_and_checks": ["Plane-wave PAW DFT in VASP 6.6.1, at 520 eV, without spin–orbit coupling. rev-vdW-DF2 relaxed the crystal, with its cell and in its starting symmetry unless a mode at Γ proved clearly unstable, and the free molecule. r²SCAN-D4, r²SCAN+rVV10 and, in all but the dearest crystals, PBE0-D4 are single points on those structures. The compound is taken to stay this crystal and to evaporate whole: melting, other crystal forms, the loss of a ligand and decomposition weren't calculated, so a value doesn't show that it can be sublimed. In a check against measurements, rev-vdW-DF2 met our marks for enthalpies and temperatures, but missed our mark for changes between like compounds. They're mostly halides, carbonyls, cyclopentadienyls and β-diketonates, with no amide or alkoxide. Some vibrations, single points and gases' shapes were redone after its first scores. On 69 measured crystals the enthalpy's mean error was 13% in rev-vdW-DF2, 13% in r²SCAN-D4, 19% in r²SCAN+rVV10 and 11% in PBE0-D4, with biases of +8%, +3%, +17% and +3%. Part of that is the measurements', as two of one compound differ by 13% on average, in the 39 that have several. In rev-vdW-DF2 the change between 92 like pairs was off by 14 kJ/mol (81% of its mean size), with the right sign in 40 of the 53 changes of 10 kJ/mol or more. On 29, the kelvins at which a measured pressure is reached were off by 8%, 12%, 8% and 12%, in that order of methods, and the pressures by a mean 1.0, 1.6, 1.0 and 1.7 powers of ten. For the 16 metal-organics, hypothetical packings included, log10 of the calculated pressure over the measured one averaged +1.2, +1.9, +0.1 and +2.4, and 9 M(acac)3's entropies of sublimation were 12 to 20% too high, which r²SCAN+rVV10's high enthalpies offset. Hypothetical packings were off by 24% in 25 enthalpies and 15% in 6 temperatures, in rev-vdW-DF2. The worst temperature, ZrBr4's, was off by -44%."], "members": [{"member": "W(iPr-amd)(C3H7N)Cl3 (iPr-amd is CC(C)N=C(C)[N-]C(C)C; C3H7N is CC(C)[N-2]) in P2_1/c, COD 4340269", "rev-vdW-DF2": 127.6, "r²SCAN-D4": 114.8, "r²SCAN+rVV10": 129.7, "PBE0-D4": 115.0}, {"member": "W(iPr-guan)(C3H7N)Cl3 (iPr-guan is CC(C)N=C(N(C)C)[N-]C(C)C; C3H7N is CC(C)[N-2]) in P-1, COD 4340268", "rev-vdW-DF2": 140.0, "r²SCAN-D4": 127.1, "r²SCAN+rVV10": 144.6, "PBE0-D4": 123.6}], "agreement": {"margin": 2.0, "all methods": {"on_each_member's_sign": {"agree": 2, "disagree": 0}, "on_each_pair's_order": {"agree": 1, "disagree": 0}}, "r²SCAN-D4 against rev-vdW-DF2": {"on_each_member's_sign": {"agree": 2, "disagree": 0}, "on_each_pair's_order": {"agree": 1, "disagree": 0}, "mean_difference": -12.9, "mean_absolute_difference_as_percent_of_the_mean_size": 9.6, "mean_absolute_difference_in_changes_between_members_as_percent_of_their_mean_size": 0.8}, "r²SCAN+rVV10 against rev-vdW-DF2": {"on_each_member's_sign": {"agree": 2, "disagree": 0}, "on_each_pair's_order": {"agree": 1, "disagree": 0}, "mean_difference": 3.35, "mean_absolute_difference_as_percent_of_the_mean_size": 2.5, "mean_absolute_difference_in_changes_between_members_as_percent_of_their_mean_size": 20.2}, "PBE0-D4 against rev-vdW-DF2": {"on_each_member's_sign": {"agree": 2, "disagree": 0}, "on_each_pair's_order": {"agree": 1, "disagree": 0}, "mean_difference": -14.5, "mean_absolute_difference_as_percent_of_the_mean_size": 10.8, "mean_absolute_difference_in_changes_between_members_as_percent_of_their_mean_size": 30.6}}}]}